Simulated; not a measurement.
{"series": "XPS lines: the dangling bonds of one stack, in a stack of HfO₂/SiO₂ on Si(110)", "what_changes": "its site. The atom with the hole differs too, as each member says", "about": "These values are gathered from the members' own records, and the series may have further members that aren't given here. A pair of members is compared in the methods that have both. The methods disagree on it if two put it in opposite orders, each by more than any stated margin, and it's otherwise too close to tell if one is within that margin. Signs are counted likewise. A percentage is null where the mean size is within the margin. Agreement between methods doesn't show that they're right.", "quantities": [{"quantity": "the change that the defect makes in an atom's O 1s binding energy, in eV, with the defect in charge −1", "methods_and_checks": ["XPS binding energies by ΔSCF in VASP 6.6.1, with plane waves to 420 eV and PAW potentials, in the screened hybrid HSE06, the meta-GGA r²SCAN and the GGA PBEsol, each self-consistent. A binding energy is the total energy with one core electron taken from one atom, less the ground state's, with the atoms held. The valence electrons relax about the hole. The hole is spherical and has no spin, and the other core electrons are frozen, so there are no multiplets, spin–orbit splittings, satellites or widths. The structures were relaxed beforehand in our DFT code's HSE06. The runs have the one k-point (¼, ¼, ¼). The electron leaves the cell, and the hole's periodic images are removed by this study's own solution of Komsa and Pasquarello's model, with the layers' calculated optical permittivities. That leaves a lone hole at its nearest interface, with the thick layer on each side going on for ever, and with any layer of under 8.5 Å between them as it is. No layer has free carriers. The defect has the lowest form that a search found near its site, from starts that were built by rule or proposed by learned potentials. It's named as it was built, and its bonds show what it became. Only a few of the added and near atoms have a hole. Most near ones were picked for a bond to an added atom or for the largest change of their potential in our DFT code, so they aren't typical. Each charge has the spin that a search for lower electronic states found in our DFT code, and keeps it with the hole. Of the charges that stayed at the defect, those given are up to three that HSE06 has lowest as the Fermi level crosses the gap of Si, with the one at its top, and the neutral one of a bare O vacancy. None under −4 was tried, and those over +4 only for some impurities and added protons. The defect's own images are removed by that model too, with static permittivities, and its cell is lined up with the clean stack at the far atoms. Each binding energy is calculated as a difference from the same line in a gas, and put on an absolute scale by the measured O 1s at 539.9 eV in H₂O (as given in Huang, J. Chem. Theory Comput., 20, 7990, 2024). A shift uses no measured value. The valence edge of Si is its bulk's, at the layer's middle in the clean stack, in each functional's own bands, and a crystal's includes spin–orbit coupling. Its distance from this cell's last filled level is our DFT code's, with r²SCAN's for PBEsol. A measurement from the Fermi level is higher by that level's height over the edge. Against measurements, this study's HSE06 values (r²SCAN's at metals) were off on average by 0.32 eV (28.4%) in 55 shifts of atoms at interfaces or defects (with the right sign in 50 of the 51 of 0.3 eV or more), 0.33 eV (12.1%) in 16 shifts between layers (with the right sign in 16 of the 16 of 0.3 eV or more) and 0.42 eV (42% of a typical shift of 1 eV) in 38 lines counted from another element's or from a metal's Fermi level. Our marks are 25% with nine right signs in ten for each of the first two groups, and 0.5 eV for the third. By those, the first misses. Without GeO₂'s values, whose miss led us to change Ge's PAW file, the first group was 0.29 eV (26.6%) off, and the first misses. 49 more measured values have no calculated one. A measured peak's assignment to a bonding is itself often inferred, and some were measured on another shell, as Ga's and Ge's 3d. Of the shifts in the first two groups, O's 12 were 0.50 eV (32.1%) off. As a test of the frozen core, HSE06's shifts between gas molecules were set against all-electron ΔSCF in PySCF: O 1s was, on average over 15 shifts, 0.02 eV (1%) off. Each value is one atom's, in one small model, and atoms of one bonding differ by a few tenths of an eV in a glass. The core is frozen but for the hole."], "members": [{"member": "a dangling bond on Si, backed by three Si (a centre of the Pb family) (built at H104), 0.4 Å into the Si from interface 1: O102, 3.3 Å from the defect's centre, with bonds to two Si", "HSE06": -0.48, "r²SCAN": -0.46, "PBEsol": -0.39}, {"member": "a dangling bond on Si, backed by three Si (a centre of the Pb family) (built at H109), 0.6 Å into the Si from interface 4: O110, 3.3 Å from the defect's centre, with bonds to two Si", "HSE06": -0.48, "r²SCAN": -0.45, "PBEsol": -0.39}], "agreement": {"margin": 0.1, "all methods": {"on_each_member's_sign": {"agree": 2, "disagree": 0}, "on_each_pair's_order": {"agree": 0, "disagree": 0, "too_close_to_tell": 1}}, "r²SCAN against HSE06": {"on_each_member's_sign": {"agree": 2, "disagree": 0}, "on_each_pair's_order": {"agree": 0, "disagree": 0, "too_close_to_tell": 1}, "mean_difference": 0.025, "mean_absolute_difference_as_percent_of_the_mean_size": 5.2, "mean_absolute_difference_in_changes_between_members_as_percent_of_their_mean_size": null}, "PBEsol against HSE06": {"on_each_member's_sign": {"agree": 2, "disagree": 0}, "on_each_pair's_order": {"agree": 0, "disagree": 0, "too_close_to_tell": 1}, "mean_difference": 0.09, "mean_absolute_difference_as_percent_of_the_mean_size": 18.7, "mean_absolute_difference_in_changes_between_members_as_percent_of_their_mean_size": null}}}, {"quantity": "the change that the defect makes in an atom's Si 2p binding energy, in eV, with the defect in charge −1", "methods_and_checks": ["XPS binding energies by ΔSCF in VASP 6.6.1, with plane waves to 420 eV and PAW potentials, in the screened hybrid HSE06, the meta-GGA r²SCAN and the GGA PBEsol, each self-consistent. A binding energy is the total energy with one core electron taken from one atom, less the ground state's, with the atoms held. The valence electrons relax about the hole. The hole is spherical and has no spin, and the other core electrons are frozen, so there are no multiplets, spin–orbit splittings, satellites or widths. The structures were relaxed beforehand in our DFT code's HSE06. The runs have the one k-point (¼, ¼, ¼). The electron leaves the cell, and the hole's periodic images are removed by this study's own solution of Komsa and Pasquarello's model, with the layers' calculated optical permittivities. That leaves a lone hole at its nearest interface, with the thick layer on each side going on for ever, and with any layer of under 8.5 Å between them as it is. No layer has free carriers. The defect has the lowest form that a search found near its site, from starts that were built by rule or proposed by learned potentials. It's named as it was built, and its bonds show what it became. Only a few of the added and near atoms have a hole. Most near ones were picked for a bond to an added atom or for the largest change of their potential in our DFT code, so they aren't typical. Each charge has the spin that a search for lower electronic states found in our DFT code, and keeps it with the hole. Of the charges that stayed at the defect, those given are up to three that HSE06 has lowest as the Fermi level crosses the gap of Si, with the one at its top, and the neutral one of a bare O vacancy. None under −4 was tried, and those over +4 only for some impurities and added protons. The defect's own images are removed by that model too, with static permittivities, and its cell is lined up with the clean stack at the far atoms. Each binding energy is calculated as a difference from the same line in a gas, and put on an absolute scale by the measured Si 2p at 107.3 eV in SiH₄ (as given in Ozaki, arXiv:1607.05544, 2016). A shift uses no measured value. The valence edge of Si is its bulk's, at the layer's middle in the clean stack, in each functional's own bands, and a crystal's includes spin–orbit coupling. Its distance from this cell's last filled level is our DFT code's, with r²SCAN's for PBEsol. A measurement from the Fermi level is higher by that level's height over the edge. Against measurements, this study's HSE06 values (r²SCAN's at metals) were off on average by 0.32 eV (28.4%) in 55 shifts of atoms at interfaces or defects (with the right sign in 50 of the 51 of 0.3 eV or more), 0.33 eV (12.1%) in 16 shifts between layers (with the right sign in 16 of the 16 of 0.3 eV or more) and 0.42 eV (42% of a typical shift of 1 eV) in 38 lines counted from another element's or from a metal's Fermi level. Our marks are 25% with nine right signs in ten for each of the first two groups, and 0.5 eV for the third. By those, the first misses. Without GeO₂'s values, whose miss led us to change Ge's PAW file, the first group was 0.29 eV (26.6%) off, and the first misses. 49 more measured values have no calculated one. A measured peak's assignment to a bonding is itself often inferred, and some were measured on another shell, as Ga's and Ge's 3d. Of the shifts in the first two groups, Si's 36 were 0.20 eV (10.8%) off. As a test of the frozen core, HSE06's shifts between gas molecules were set against all-electron ΔSCF in PySCF: Si 2p was, on average over 5 shifts, 0.26 eV (12%) too large. Each value is one atom's, in one small model, and atoms of one bonding differ by a few tenths of an eV in a glass. The core is frozen but for the hole."], "members": [{"member": "a dangling bond on Si, backed by three Si (a centre of the Pb family) (built at H104), 0.4 Å into the Si from interface 1: Si92, 0.0 Å from the defect's centre, with bonds to three Si", "HSE06": -1.46, "r²SCAN": -1.44, "PBEsol": -1.21}, {"member": "a dangling bond on Si, backed by three Si (a centre of the Pb family) (built at H109), 0.6 Å into the Si from interface 4: Si1, 0.0 Å from the defect's centre, with bonds to three Si", "HSE06": -1.51, "r²SCAN": -1.49, "PBEsol": -1.25}], "agreement": {"margin": 0.1, "all methods": {"on_each_member's_sign": {"agree": 2, "disagree": 0}, "on_each_pair's_order": {"agree": 0, "disagree": 0, "too_close_to_tell": 1}}, "r²SCAN against HSE06": {"on_each_member's_sign": {"agree": 2, "disagree": 0}, "on_each_pair's_order": {"agree": 0, "disagree": 0, "too_close_to_tell": 1}, "mean_difference": 0.02, "mean_absolute_difference_as_percent_of_the_mean_size": 1.3, "mean_absolute_difference_in_changes_between_members_as_percent_of_their_mean_size": null}, "PBEsol against HSE06": {"on_each_member's_sign": {"agree": 2, "disagree": 0}, "on_each_pair's_order": {"agree": 0, "disagree": 0, "too_close_to_tell": 1}, "mean_difference": 0.255, "mean_absolute_difference_as_percent_of_the_mean_size": 17.2, "mean_absolute_difference_in_changes_between_members_as_percent_of_their_mean_size": null}}}, {"quantity": "the change that the defect makes in an atom's O 1s binding energy, in eV, with the defect in charge 0", "methods_and_checks": ["XPS binding energies by ΔSCF in VASP 6.6.1, with plane waves to 420 eV and PAW potentials, in the screened hybrid HSE06, the meta-GGA r²SCAN and the GGA PBEsol, each self-consistent. A binding energy is the total energy with one core electron taken from one atom, less the ground state's, with the atoms held. The valence electrons relax about the hole. The hole is spherical and has no spin, and the other core electrons are frozen, so there are no multiplets, spin–orbit splittings, satellites or widths. The structures were relaxed beforehand in our DFT code's HSE06. The runs have the one k-point (¼, ¼, ¼). The electron leaves the cell, and the hole's periodic images are removed by this study's own solution of Komsa and Pasquarello's model, with the layers' calculated optical permittivities. That leaves a lone hole at its nearest interface, with the thick layer on each side going on for ever, and with any layer of under 8.5 Å between them as it is. No layer has free carriers. The defect has the lowest form that a search found near its site, from starts that were built by rule or proposed by learned potentials. It's named as it was built, and its bonds show what it became. Only a few of the added and near atoms have a hole. Most near ones were picked for a bond to an added atom or for the largest change of their potential in our DFT code, so they aren't typical. Each charge has the spin that a search for lower electronic states found in our DFT code, and keeps it with the hole. Of the charges that stayed at the defect, those given are up to three that HSE06 has lowest as the Fermi level crosses the gap of Si, with the one at its top, and the neutral one of a bare O vacancy. None under −4 was tried, and those over +4 only for some impurities and added protons. The defect's own images are removed by that model too, with static permittivities, and its cell is lined up with the clean stack at the far atoms. Each binding energy is calculated as a difference from the same line in a gas, and put on an absolute scale by the measured O 1s at 539.9 eV in H₂O (as given in Huang, J. Chem. Theory Comput., 20, 7990, 2024). A shift uses no measured value. The valence edge of Si is its bulk's, at the layer's middle in the clean stack, in each functional's own bands, and a crystal's includes spin–orbit coupling. Its distance from this cell's last filled level is our DFT code's, with r²SCAN's for PBEsol. A measurement from the Fermi level is higher by that level's height over the edge. Against measurements, this study's HSE06 values (r²SCAN's at metals) were off on average by 0.32 eV (28.4%) in 55 shifts of atoms at interfaces or defects (with the right sign in 50 of the 51 of 0.3 eV or more), 0.33 eV (12.1%) in 16 shifts between layers (with the right sign in 16 of the 16 of 0.3 eV or more) and 0.42 eV (42% of a typical shift of 1 eV) in 38 lines counted from another element's or from a metal's Fermi level. Our marks are 25% with nine right signs in ten for each of the first two groups, and 0.5 eV for the third. By those, the first misses. Without GeO₂'s values, whose miss led us to change Ge's PAW file, the first group was 0.29 eV (26.6%) off, and the first misses. 49 more measured values have no calculated one. A measured peak's assignment to a bonding is itself often inferred, and some were measured on another shell, as Ga's and Ge's 3d. Of the shifts in the first two groups, O's 12 were 0.50 eV (32.1%) off. As a test of the frozen core, HSE06's shifts between gas molecules were set against all-electron ΔSCF in PySCF: O 1s was, on average over 15 shifts, 0.02 eV (1%) off. Each value is one atom's, in one small model, and atoms of one bonding differ by a few tenths of an eV in a glass. The core is frozen but for the hole."], "members": [{"member": "a dangling bond on Si, backed by three Si (a centre of the Pb family) (built at H104), 0.8 Å into the Si from interface 1: O102, 3.3 Å from the defect's centre, with bonds to two Si", "HSE06": 0.0, "r²SCAN": -0.01, "PBEsol": -0.02}, {"member": "a dangling bond on Si, backed by three Si (a centre of the Pb family) (built at H106), 0.9 Å into the Si from interface 1: O152, 3.0 Å from the defect's centre, with bonds to two Si", "HSE06": 0.09, "r²SCAN": 0.08, "PBEsol": 0.05}, {"member": "a dangling bond on Si, backed by three Si (a centre of the Pb family) (built at H109), 0.9 Å into the Si from interface 4: O110, 3.3 Å from the defect's centre, with bonds to two Si", "HSE06": 0.02, "r²SCAN": 0.01, "PBEsol": 0.01}], "agreement": {"margin": 0.1, "all methods": {"on_each_member's_sign": {"agree": 0, "disagree": 0, "too_close_to_tell": 3}, "on_each_pair's_order": {"agree": 0, "disagree": 0, "too_close_to_tell": 3}}, "r²SCAN against HSE06": {"on_each_member's_sign": {"agree": 0, "disagree": 0, "too_close_to_tell": 3}, "on_each_pair's_order": {"agree": 0, "disagree": 0, "too_close_to_tell": 3}, "mean_difference": -0.01, "mean_absolute_difference_as_percent_of_the_mean_size": null, "mean_absolute_difference_in_changes_between_members_as_percent_of_their_mean_size": null}, "PBEsol against HSE06": {"on_each_member's_sign": {"agree": 0, "disagree": 0, "too_close_to_tell": 3}, "on_each_pair's_order": {"agree": 0, "disagree": 0, "too_close_to_tell": 3}, "mean_difference": -0.0233, "mean_absolute_difference_as_percent_of_the_mean_size": null, "mean_absolute_difference_in_changes_between_members_as_percent_of_their_mean_size": null}}}, {"quantity": "the change that the defect makes in an atom's O 1s binding energy, in eV, with the defect in charge +1", "methods_and_checks": ["XPS binding energies by ΔSCF in VASP 6.6.1, with plane waves to 420 eV and PAW potentials, in the screened hybrid HSE06, the meta-GGA r²SCAN and the GGA PBEsol, each self-consistent. A binding energy is the total energy with one core electron taken from one atom, less the ground state's, with the atoms held. The valence electrons relax about the hole. The hole is spherical and has no spin, and the other core electrons are frozen, so there are no multiplets, spin–orbit splittings, satellites or widths. The structures were relaxed beforehand in our DFT code's HSE06. The runs have the one k-point (¼, ¼, ¼). The electron leaves the cell, and the hole's periodic images are removed by this study's own solution of Komsa and Pasquarello's model, with the layers' calculated optical permittivities. That leaves a lone hole at its nearest interface, with the thick layer on each side going on for ever, and with any layer of under 8.5 Å between them as it is. No layer has free carriers. The defect has the lowest form that a search found near its site, from starts that were built by rule or proposed by learned potentials. It's named as it was built, and its bonds show what it became. Only a few of the added and near atoms have a hole. Most near ones were picked for a bond to an added atom or for the largest change of their potential in our DFT code, so they aren't typical. Each charge has the spin that a search for lower electronic states found in our DFT code, and keeps it with the hole. Of the charges that stayed at the defect, those given are up to three that HSE06 has lowest as the Fermi level crosses the gap of Si, with the one at its top, and the neutral one of a bare O vacancy. None under −4 was tried, and those over +4 only for some impurities and added protons. The defect's own images are removed by that model too, with static permittivities, and its cell is lined up with the clean stack at the far atoms. Each binding energy is calculated as a difference from the same line in a gas, and put on an absolute scale by the measured O 1s at 539.9 eV in H₂O (as given in Huang, J. Chem. Theory Comput., 20, 7990, 2024). A shift uses no measured value. The valence edge of Si is its bulk's, at the layer's middle in the clean stack, in each functional's own bands, and a crystal's includes spin–orbit coupling. Its distance from this cell's last filled level is our DFT code's, with r²SCAN's for PBEsol. A measurement from the Fermi level is higher by that level's height over the edge. Against measurements, this study's HSE06 values (r²SCAN's at metals) were off on average by 0.32 eV (28.4%) in 55 shifts of atoms at interfaces or defects (with the right sign in 50 of the 51 of 0.3 eV or more), 0.33 eV (12.1%) in 16 shifts between layers (with the right sign in 16 of the 16 of 0.3 eV or more) and 0.42 eV (42% of a typical shift of 1 eV) in 38 lines counted from another element's or from a metal's Fermi level. Our marks are 25% with nine right signs in ten for each of the first two groups, and 0.5 eV for the third. By those, the first misses. Without GeO₂'s values, whose miss led us to change Ge's PAW file, the first group was 0.29 eV (26.6%) off, and the first misses. 49 more measured values have no calculated one. A measured peak's assignment to a bonding is itself often inferred, and some were measured on another shell, as Ga's and Ge's 3d. Of the shifts in the first two groups, O's 12 were 0.50 eV (32.1%) off. As a test of the frozen core, HSE06's shifts between gas molecules were set against all-electron ΔSCF in PySCF: O 1s was, on average over 15 shifts, 0.02 eV (1%) off. Each value is one atom's, in one small model, and atoms of one bonding differ by a few tenths of an eV in a glass. The core is frozen but for the hole."], "members": [{"member": "a dangling bond on Si, backed by three Si (a centre of the Pb family) (built at H104), 1.1 Å into the Si from interface 1: O102, 3.3 Å from the defect's centre, with bonds to two Si", "HSE06": 0.37, "r²SCAN": 0.29, "PBEsol": 0.24}, {"member": "a dangling bond on Si, backed by three Si (a centre of the Pb family) (built at H106), 0.5 Å into the Si from interface 1: O152, 2.0 Å from the defect's centre, with bonds to three Si", "HSE06": 1.65, "r²SCAN": 1.54, "PBEsol": 1.34}, {"member": "a dangling bond on Si, backed by three Si (a centre of the Pb family) (built at H109), 1.2 Å into the Si from interface 4: O110, 3.3 Å from the defect's centre, with bonds to two Si", "HSE06": 0.45, "r²SCAN": 0.37, "PBEsol": 0.32}], "agreement": {"margin": 0.1, "all methods": {"on_each_member's_sign": {"agree": 3, "disagree": 0}, "on_each_pair's_order": {"agree": 2, "disagree": 0, "too_close_to_tell": 1}}, "r²SCAN against HSE06": {"on_each_member's_sign": {"agree": 3, "disagree": 0}, "on_each_pair's_order": {"agree": 2, "disagree": 0, "too_close_to_tell": 1}, "mean_difference": -0.09, "mean_absolute_difference_as_percent_of_the_mean_size": 10.9, "mean_absolute_difference_in_changes_between_members_as_percent_of_their_mean_size": 2.3}, "PBEsol against HSE06": {"on_each_member's_sign": {"agree": 3, "disagree": 0}, "on_each_pair's_order": {"agree": 2, "disagree": 0, "too_close_to_tell": 1}, "mean_difference": -0.19, "mean_absolute_difference_as_percent_of_the_mean_size": 23.1, "mean_absolute_difference_in_changes_between_members_as_percent_of_their_mean_size": 14.1}}}]}